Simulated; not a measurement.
{"formula": "NaFeGe2O6", "space_group": "C2/c", "property": "phonon spectrum", "method": {"name": "harmonic phonons by finite displacements in r²SCAN+U", "program": "The DFT code for the forces and phonopy 4.13 for the interpolation, with our own scripts for the force constants and sums", "known_error": "In our tests of r²SCAN on magnetic insulators, mostly with a U, the highest optical frequency at Γ, without any longitudinal shift, was typically 1% from the measured one and at worst 35% (17 crystals), and the entropy, which lacks the spins' part, up to 22% too low (4)."}, "notes": ["The force constants are from frozen waves at 6 distinct wavevectors, on a superlattice that is at least 11 Å across.", "The LO–TO splitting is from Born charges and ε∞ found by perturbation theory with PBEsol+U, on the crystal as relaxed in PBEsol+U, with a U of 3.5 eV on Fe, so the longitudinal modes and the highest frequency are less sure than the rest.", "The optical frequencies at Γ are without the shift of the longitudinal modes.", "The sums over the modes are given whether or not the crystal survives to each temperature, and leave out anharmonicity, thermal expansion and the spins' part.", "An instability between the calculated wavevectors could be missed, as could a weak one to a uniform strain.", "The Debye temperature is that of a Debye spectrum with the same mean frequency, and can lie far from the usual one, which rests on the sound waves.", "The dispersion's lines are in the reciprocal axes of the conventional cell, and run from Γ up to the wave that doubles the primitive cell. A point with * is interpolated, which is least sure for the lowest branches, and can make a real mode imaginary. At ζ = 0 the longitudinal modes have their shift for that direction.", "Wavevectors q are in the reciprocal axes of the conventional cell.", "The remaining notes are on the crystal's structure and ground state.", "In our tests on oxides, the gap in r²SCAN with a U missed measured ones by 0.5 eV on average, and was about as often too wide as too narrow.", "r²SCAN+U can choose the wrong magnetic order, or give one to a crystal that really has none."], "structure": {"cell": {"a": 10.042, "b": 8.911, "c": 5.522, "beta": 107.65}, "sites": [["Na", "4e", 0, 0.1994, 0.25], ["Fe", "4e", 0, 0.5969, 0.25], ["Ge", "8f", 0.2121, 0.0938, 0.7698], ["O", "8f", 0.1053, 0.4187, 0.1308], ["O", "8f", 0.1382, 0.0078, 0.985], ["O", "8f", 0.1426, 0.2713, 0.6973]], "relaxed_in": "r²SCAN+U (U = 2.5 eV on Fe)", "starting_structure": "a calculated one from the Materials Project"}, "values": {"has_imaginary_modes": false, "highest_frequency_cm-1": 933, "optical_frequencies_at_gamma_cm-1": [89, 96, 100, 108, 125, 140, 147, 157, 159, 177, 179, 182, 193, 206, 207, 211, 212, 225, 238, 240, 250, 251, 270, 272, 279, 280, 293, 300, 330, 330, 336, 355, 371, 374, 382, 392, 420, 433, 436, 457, 474, 503, 505, 523, 547, 708, 722, 743, 768, 786, 801, 807, 817, 829, 859, 914, 918], "highest_longitudinal_frequency_at_gamma_cm-1": 933, "frequencies_at_zone_boundary_cm-1": {"q = (1, 0, 0)": [39, 71, 82, 84, 100, 127, 130, 135, 144, 154, 164, 168, 179, 181, 196, 200, 207, 212, 222, 223, 226, 234, 238, 242, 243, 249, 280, 296, 297, 309, 311, 320, 326, 332, 333, 347, 369, 392, 394, 420, 431, 437, 460, 497, 506, 514, 520, 561, 722, 740, 743, 781, 801, 804, 815, 819, 829, 910, 915, 924], "q = (1/2, 1/2, 0)": [65, 66, 67, 91, 100, 112, 117, 122, 132, 148, 151, 170, 175, 177, 182, 196, 198, 213, 222, 225, 226, 235, 237, 252, 262, 262, 266, 276, 294, 299, 308, 320, 335, 341, 347, 351, 373, 392, 417, 424, 425, 447, 450, 498, 503, 513, 521, 555, 722, 745, 745, 771, 784, 801, 806, 827, 855, 894, 919, 924], "q = (1/2, 1/2, 1/2)": [69, 94, 101, 106, 118, 119, 122, 144, 155, 156, 174, 175, 184, 186, 194, 198, 207, 208, 211, 214, 231, 231, 234, 245, 252, 253, 270, 278, 289, 299, 303, 312, 327, 334, 353, 363, 379, 394, 394, 422, 445, 455, 460, 493, 500, 510, 537, 539, 718, 718, 760, 762, 786, 788, 828, 837, 892, 893, 903, 907], "q = (0, 0, 1/2)": [85, 85, 105, 105, 116, 116, 125, 125, 153, 153, 164, 164, 180, 180, 186, 186, 206, 206, 219, 219, 232, 232, 241, 241, 251, 251, 269, 269, 287, 287, 314, 314, 349, 349, 364, 364, 370, 370, 417, 417, 454, 454, 480, 480, 507, 507, 534, 534, 717, 717, 759, 759, 789, 789, 825, 825, 890, 890, 907, 907], "q = (1, 0, 1/2)": [91, 91, 119, 119, 129, 129, 139, 139, 163, 163, 172, 172, 176, 176, 192, 192, 200, 200, 219, 219, 226, 226, 250, 250, 261, 261, 279, 279, 284, 284, 316, 316, 334, 334, 355, 355, 373, 373, 417, 417, 439, 439, 472, 472, 498, 498, 547, 547, 722, 722, 761, 761, 786, 786, 840, 840, 896, 896, 902, 902]}, "dispersion_cm-1": {"(ζ, 0, 0)": {"ζ = 0": [0, 0, 0, 89, 96, 101, 108, 125, 140, 147, 157, 159, 177, 179, 182, 193, 206, 211, 212, 225, 238, 238, 240, 250, 251, 270, 272, 280, 287, 293, 300, 329, 336, 345, 355, 371, 382, 383, 392, 420, 436, 446, 457, 474, 505, 523, 523, 547, 722, 743, 768, 786, 787, 806, 807, 817, 859, 863, 914, 918], "ζ = 1/2*": [45, 54, 71, 89, 102, 110, 116, 122, 139, 140, 156, 172, 175, 178, 183, 194, 213, 216, 217, 221, 234, 235, 238, 246, 256, 265, 273, 282, 286, 298, 302, 329, 334, 339, 351, 361, 367, 391, 398, 419, 437, 442, 452, 486, 506, 519, 522, 553, 721, 744, 754, 782, 799, 803, 811, 818, 835, 895, 914, 922], "ζ = 1": [39, 71, 82, 84, 100, 127, 130, 135, 144, 154, 164, 168, 179, 181, 196, 200, 207, 212, 222, 223, 226, 234, 238, 242, 243, 249, 280, 296, 297, 309, 311, 320, 326, 332, 333, 347, 369, 392, 394, 420, 431, 437, 460, 497, 506, 514, 520, 561, 722, 740, 743, 781, 801, 804, 815, 819, 829, 910, 915, 924]}, "(0, ζ, 0)": {"ζ = 0": [0, 0, 0, 89, 96, 99, 108, 125, 140, 147, 157, 162, 177, 179, 182, 200, 206, 207, 212, 212, 225, 238, 240, 251, 251, 271, 272, 279, 280, 293, 300, 330, 336, 355, 371, 372, 374, 392, 411, 420, 433, 436, 457, 498, 503, 519, 523, 547, 708, 722, 743, 768, 786, 801, 807, 829, 859, 891, 918, 933], "ζ = 1/2*": [38, 74, 85, 91, 100, 112, 114, 119, 140, 149, 150, 167, 180, 180, 185, 189, 205, 208, 215, 221, 228, 234, 239, 241, 257, 259, 284, 288, 295, 298, 303, 322, 330, 342, 345, 352, 376, 391, 415, 423, 427, 445, 450, 502, 507, 511, 521, 558, 718, 723, 746, 781, 785, 801, 806, 829, 847, 898, 917, 931], "ζ = 1": [39, 71, 82, 84, 100, 127, 130, 135, 144, 154, 164, 168, 179, 181, 196, 200, 207, 212, 222, 223, 226, 234, 238, 242, 243, 249, 280, 296, 297, 309, 311, 320, 326, 332, 333, 347, 369, 392, 394, 420, 431, 437, 460, 497, 506, 514, 520, 561, 722, 740, 743, 781, 801, 804, 815, 819, 829, 910, 915, 924]}, "(0, 0, ζ)": {"ζ = 0": [0, 0, 0, 89, 96, 99, 108, 125, 141, 147, 157, 159, 177, 179, 191, 193, 207, 209, 211, 212, 225, 238, 240, 250, 251, 270, 272, 280, 293, 300, 302, 329, 336, 341, 355, 371, 382, 392, 420, 426, 436, 457, 474, 474, 504, 505, 523, 547, 716, 722, 743, 768, 786, 807, 817, 824, 859, 880, 914, 918], "ζ = 1/4*": [50, 50, 95, 103, 112, 121, 127, 133, 137, 150, 157, 162, 167, 170, 185, 189, 197, 208, 214, 217, 228, 239, 243, 245, 246, 252, 279, 284, 285, 297, 311, 322, 341, 349, 351, 360, 380, 389, 414, 425, 444, 454, 475, 482, 502, 507, 527, 544, 716, 720, 749, 767, 786, 797, 818, 836, 859, 892, 912, 914], "ζ = 1/2": [85, 85, 105, 105, 116, 116, 125, 125, 153, 153, 164, 164, 180, 180, 186, 186, 206, 206, 219, 219, 232, 232, 241, 241, 251, 251, 269, 269, 287, 287, 314, 314, 349, 349, 364, 364, 370, 370, 417, 417, 454, 454, 480, 480, 507, 507, 534, 534, 717, 717, 759, 759, 789, 789, 825, 825, 890, 890, 907, 907]}}, "density_of_states": {"bin_width_cm-1": 50, "percent_of_modes": [0, 5, 9, 13, 13, 9, 8, 6, 6, 4, 6, 1, 0, 0, 4, 5, 4, 3, 3]}, "mean_frequency_cm-1": 382, "mean_frequency_by_element_cm-1": {"Na": 179, "Fe": 250, "Ge": 300, "O": 466}, "debye_temperature_of_the_mean_frequency_K": 734, "widest_gap_cm-1": 147, "branch_groups": [{"branches": 48, "range_cm-1": [0, 561], "kinetic_energy_percent": {"O": 53, "Ge": 22, "Na": 12, "Fe": 12}}, {"branches": 12, "range_cm-1": [708, 933], "kinetic_energy_percent": {"O": 89, "Ge": 10}}], "zero_point_energy_meV_per_atom": 71.1, "vibrational_free_energy_meV_per_atom": {"50 K": 71, "100 K": 70, "200 K": 61, "298 K": 45, "600 K": -40, "1000 K": -207}, "vibrational_entropy_J_per_K_mol_atoms": {"50 K": 1.1, "100 K": 4.5, "200 K": 12.4, "298 K": 19.1, "600 K": 33.8, "1000 K": 45.8}, "isochoric_heat_capacity_J_per_K_mol_atoms": {"50 K": 2.6, "100 K": 7.9, "200 K": 14.9, "298 K": 18.5, "600 K": 22.8, "1000 K": 24.1}, "isochoric_specific_heat_at_298_K_J_per_g_K": 0.579, "mean_on_site_force_constant_N_per_m": {"Na": 48, "Fe": 249, "Ge": 583, "O": 266}, "rms_displacement_along_one_axis_at_298_K_Å": {"Na": 0.12, "Fe": 0.071, "Ge": 0.069, "O": 0.094}, "rms_displacement_along_one_axis_at_0_K_Å": {"Na": 0.067, "Fe": 0.039, "Ge": 0.035, "O": 0.058}, "rms_displacement_by_axis_at_298_K_Å": {"Na": {"a": 0.14, "b": 0.103, "c": 0.126}, "Fe": {"a": 0.071, "b": 0.072, "c": 0.072}, "Ge": {"a": 0.065, "b": 0.074, "c": 0.069}, "O": {"a": 0.086, "b": 0.1, "c": 0.094}}}, "ground_state": {"method": "r²SCAN+U", "program": "dft", "energy_above_hull_meV_per_atom": 0, "magnetic_order": "antiferromagnetic"}, "notes_on_the_results": {"notes": ["The zone's boundary is listed only where a wave doubles the cell. The softest mode there has 57% of its kinetic energy on O, 22% on Ge and 12% on Na. O moves furthest.", "The forces are those of its calculated antiferromagnetic order at 0 K."]}, "run_times": {"this_property": ["r²SCAN+U single point, 141 runs (spin-polarised): from 26 s (40 atoms, 48 k-points) to 70 s (80 atoms, 24 k-points) on 16 vCPUs (AMD EPYC), summing to 2.1 h.", "PBEsol+U single point, 2 runs (40 atoms, spin-polarised): 13 s (24 k-points) and 30 s (84 k-points) on 16 vCPUs (AMD EPYC).", "PBEsol+U relaxation (40 atoms, 24 k-points, spin-polarised, 7 steps): 25 s on 16 vCPUs (AMD EPYC).", "PBEsol+U single point with band energies, 2 runs (40 atoms, 84 k-points, spin-polarised): 40 s (bands at 32 k-points) and 62 s (bands at 60 k-points) on 16 vCPUs (AMD EPYC).", "PBEsol+U DFPT permittivity and Born charges with their ground state (40 atoms, 45 k-points, further k-points of its own for the field's response, spin-polarised): 2.4 min on 16 vCPUs (AMD EPYC).", "phonopy, phonon spectrum and thermal properties from given force constants (20 atoms): 8 s on 4 vCPUs (AMD EPYC).", "phonopy, phonon density of states from given force constants (20 atoms): 4 s on 4 vCPUs (AMD EPYC).", "phonopy, phonon dispersion from given force constants (20 atoms): 2 s on 4 vCPUs (AMD EPYC).", "Together these used 34 vCPU-hours."]}}